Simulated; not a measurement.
{"formula": "La2Ag2Sn", "space_group": "P4/mbm", "property": "Bader charges", "method": {"name": "r²SCAN, with Bader's analysis of the density", "program": "our DFT code", "known_error": "In our tests on over 100 crystals, our DFT code's and VASP's mean charges of an element differed by 0.01 e in the median, and by about 0.3 e at most, in perchlorates, where our DFT code's match a calculation with all the electrons."}, "notes": ["A Bader charge is not an oxidation state: in a salt it's usually smaller, and in an alloy it also counts how the atoms share the space.", "Our own script averages the atoms' charges, and gives any maximum of the density on a bond between two like atoms of a non-metal or metalloid to those atoms.", "Electrons between the atoms, as in an electride, count as an atom's unless the density has a maximum there.", "The values leave out spin–orbit coupling."], "structure": {"cell": {"a": 7.756, "c": 4.477}, "sites": [["La", "4g", 0.1787, 0.6787, 0], ["Ag", "4h", 0.3749, 0.8749, 0.5], ["Sn", "2b", 0, 0, 0.5]], "relaxed_in": "r²SCAN", "starting_structure": "a calculated one from the Alexandria database"}, "values": {"mean_charges_e": {"La": 1.37, "Ag": -0.92, "Sn": -0.91}, "mean_basin_volumes_Å3": {"La": 24.6, "Ag": 25.5, "Sn": 34.5}}, "ground_state": {"method": "r²SCAN", "program": "our DFT code", "energy_above_hull_meV_per_atom": 87, "magnetic_order": "none"}, "run_times": {"this_property": ["Our DFT code, r²SCAN single point with Bader charges (10 atoms, 350 k-points): 57 s on 4 vCPUs (Intel Xeon)."]}}